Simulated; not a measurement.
{"formula": "K4TlCe3Se8", "space_group": "R-3m", "property": "a calculation that gave no result", "of": {"calculation": "magnetocrystalline anisotropy", "settings": {"functional": "r2SCAN", "self-consistent": false}}, "method": {"name": "magnetocrystalline anisotropy, for the crystal as relaxed in r²SCAN+rVV10", "program": "dft"}, "notes": ["The remaining notes are on the crystal's structure and ground state.", "r²SCAN leaves the 4f electron of trivalent Ce at the Fermi level, which can make an insulator a metal. A partly filled 4f shell has several states in r²SCAN, and a calculation can end in one that is up to 0.1 eV per atom above the lowest.", "r²SCAN+rVV10 can give a metal moments that are too large, or that the real one lacks, and can choose the wrong order."], "caution": "The crystal's structure or ground state is in some doubt; see the notes after the results.", "structure": {"cell": {"a": 8.647, "c": 22.638}, "sites": [["K", "3a", 0, 0, 0], ["K", "9e", 0.5, 0, 0], ["Tl", "3b", 0, 0, 0.5], ["Ce", "9d", 0.5, 0, 0.5], ["Se", "6c", 0, 0, 0.2376], ["Se", "18h", 0.1627, 0.8373, 0.0959]], "relaxed_in": "r²SCAN+rVV10", "starting_structure": "a calculated one from the Alexandria database"}, "ground_state": {"method": "r²SCAN+rVV10", "program": "dft", "energy_above_hull_meV_per_atom": 28, "magnetic_order": "ferromagnetic", "kind_of_order_is_decided_in_this_method": false}, "notes_on_the_results": {"notes": ["The anisotropy is not settled, since the spins' response to spin–orbit coupling could not be solved.", "The remaining notes are on the crystal's structure and ground state.", "The magnetic order is undecided, since the lowest states are too close to rank with confidence.", "The magnetic order is in doubt, since the runs that ranked the orders may have filled the orbitals differently.", "The ground state's Fermi level lies about 0.3 eV below a gap of about 0.5 eV, with 2 holes between them for every 16 atoms."]}, "run_times": {"this_calculation": ["r²SCAN single point with force-theorem magnetic anisotropy, stopped by an error (16 atoms, 108 k-points, spin-polarised): 2.8 min on 16 vCPUs (Intel Xeon)."]}}